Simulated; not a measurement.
{"formula": "GaPoBr", "space_group": "P2_1/c", "property": "point defect", "of": {"defect": "Po vacancy"}, "method": {"name": "r²SCAN+rVV10 supercell at one k-point, searched from several starting structures in PBEsol, corrected for its size, and set against HSE06's band edges", "program": "VASP 6.6.1, with our DFT code for the band edges and the permittivity, and pydefect 0.10.1 for the correction", "known_error": "Seven anion vacancies' levels were 0.6 eV from measured ones on average; formation energies were 0.5 eV off for Schottky and Frenkel pairs, nearly all in halides, and a like calculation of neutral oxygen vacancies was 0.8 eV off."}, "notes": ["Charges from +2 to −2 were calculated, in a supercell of 48 atoms whose images lie 11.0 Å apart. There, at one mean-value k-point, away from Γ, VASP relaxed 15 defect structures with PBEsol, and then, with r²SCAN+rVV10, the best at each charge that the defect held. A relaxation stops, often at its first step in the second functional, once it is predicted to gain under 4 meV more in the first or 8 meV in the second, and that gain is counted. One that runs out of steps may have up to 50 meV left. The size correction (after Kumagai and Oba) uses a static permittivity of 6.0 to 12.3 by axis.", "Br₂ is taken as no richer than at 1000 K and 1 bar, and all else is at 0 K.", "The remaining notes are on the crystal's structure and ground state.", "Nearly all the compounds of Po from which the hull is built are copies of like elements' compounds, so a missing competing phase is likelier than usual.", "Without spin–orbit coupling, the gap in r²SCAN+rVV10 of a compound of Pb, Bi or Po can be far wider than the real one, as it is in PbTe and Bi₂Te₃.", "With spin–orbit coupling a gap in r²SCAN+rVV10 is usually too narrow, so it needn't be nearer the real one than the gap without."], "caution": "Some of these results are doubtful; see the notes after them.", "structure": {"cell": {"a": 7.424, "b": 7.317, "c": 8.154, "beta": 117.71}, "sites": [["Ga", "4e", 0.0341, 0.1999, 0.3983], ["Po", "4e", 0.2063, 0.6379, 0.9322], ["Br", "4e", 0.3195, 0.1153, 0.0833]], "relaxed_in": "r²SCAN+rVV10", "starting_structure": "a guess, made by putting other elements into another crystal's structure, with its cell estimated from like compounds, by learned potentials and a fit to DFT's volumes"}, "values": {"host_band_gap_eV": 2.19, "stable_charges": [2, 0, -2], "further_charges_may_be_stable": true, "transition_levels": [{"charges": "+2/0", "above_valence_band_eV": 0.62, "below_conduction_band_eV": 1.58}, {"charges": "0/-2", "above_valence_band_eV": 1.74, "below_conduction_band_eV": 0.46}], "formation_energy_with_fermi_level_at_valence_band_top_eV": {"+2": 0.27, "0": 1.5, "-2": 4.98}, "formation_energy_with_fermi_level_in_mid_gap_eV": 1.5, "growth_for_these_energies": {"favours_the_defect": "most", "chemical_potentials_from_elements_at_0_K_eV": {"Po": -0.25}, "in_equilibrium_with": ["solid GaBr₃ from the Materials Project", "solid Ga₃Po₃Br (structure by analogy)"]}, "opposite_growth": {"chemical_potentials_from_elements_at_0_K_eV": {"Po": 0.0}, "in_equilibrium_with": ["elemental Po"], "adds_to_formation_energy_eV": 0.25}}, "ground_state": {"method": "r²SCAN+rVV10", "program": "our DFT code", "energy_above_hull_meV_per_atom": 20, "magnetic_order": "none"}, "notes_on_the_results": {"notes": ["Aligned by the mean electrostatic potential, HSE06's valence-band top lies 0.22 eV below r²SCAN+rVV10's, and its conduction-band bottom 0.18 eV above r²SCAN+rVV10's, whose gap is 1.79 eV with the supercell's settings. These values leave out spin–orbit coupling, which narrows the ground state's gap by 0.56 eV. Unless it is said below, a deep level stays put while those edges move, so its depth changes by that edge's shift.", "The level (+2/0) takes more than one electron at once (negative U), and there the charge +1 lies 0.13 eV higher with its electron self-trapped (and its self-interaction taken out). The level (0/−2) is where those two charges cross, but the charge −1 may be stable between them, since no state was found that holds its hole, but with a calculated band mass of 0.46 free-electron masses that would be bound too tightly for a hydrogen-like model. The charge of 0 may not be stable at all, since the state at a charge of −1 may lie lower.", "At a charge of +2, one Br atom nearby moves 2.1 Å towards the site, and then has 1 Ga at 2.31 Å. At a charge of 0, one Br atom nearby moves 1.6 Å towards the site, and then has 1 Ga at 2.35 Å. At a charge of −2, one Ga atom nearby moves 3.3 Å, into the empty site, and then has 2 Br at 2.35 to 2.72 Å and 2 Ga at 2.40 Å.", "The following capture's numbers are only for information, and aren't settled, since one of its two states is never stable. At a charge of +1 the defect can capture a hole from the valence-band top, which frees 0.74 eV. The atoms then move, by 18.3 amu^½ Å in mass-weighted distance, and give 0.60 eV to phonons, so the emission peaks at 0.14 eV. Of that relaxation, 0.16 eV is the correction for the cell's size, mostly for the ions' polarisation beyond it. The motion and its forces are only those within the cell. By the forces that set off that motion, the phonons' mean energy is 13 meV, and so the Huang–Rhys factor is 47. That makes the band 0.21 eV wide at half its height in the cold, and 0.42 eV at 300 K. The two states' parabolas cross 0.01 eV up, which is the classical barrier to capture without light. Any error in HSE06's gap passes into these energies. This capture is at the level (+2/+1), 0.74 eV above the valence-band top and 1.45 eV below the conduction-band bottom. That isn't among the levels above, since the state at a charge of +1 misses being stable by 0.13 eV where it comes nearest. In that state the electron traps itself. 32% of its orbital is on one Ga, with 32% in all on two Po and 16% in all on two Br nearby. The Ga's 2 bonds to Br, of 2.31 to 2.56 Å, lengthen by between 0.24 and 0.28 Å, and its 2 bonds to Po, of 2.71 to 2.75 Å, lengthen by 0.15 Å. The Ga moves 0.49 Å relative to those neighbours.", "At a charge of −2 at least one starting structure didn't settle, or rearranged the whole cell, and is left out.", "These further numbers aren't settled. A state at a charge of −1 isn't counted, since this method can't put a further, loosely held electron on the same footing as the trapped first one. If it is counted, then by r²SCAN+rVV10's own states, at +2, +1, 0, −1 and −2, without the trapped one, the metastable (−1/−2) lies 0.84 eV below the conduction-band bottom. A carrier in a wide orbital is counted from its band edge there, and moves with it from r²SCAN to HSE06. The energy of so spread an electron depends on the cell. At its one k-point, the perfect crystal's lowest empty level lies 0.04 eV above the conduction-band bottom.", "With the Fermi level at the valence-band top, the formation energy is 1.02 eV at a charge of +1. By these runs that charge is never stable.", "At a charge of −2 it has in effect become Ga on Po's site beside a vacancy of Ga. No barrier to that change was calculated, so a plain vacancy may persist, with other levels. Only the nearest neighbours are listed, so longer bonds may be left out.", "The remaining notes are on the crystal's structure and ground state.", "The crystal lies 20 meV per atom above another structure of this formula, one built by analogy with a form of GaTeCl, in space group Pnnm."]}, "run_times": {"this_property": ["Our DFT code, r²SCAN single point (12 atoms, 30 k-points): 18 s on 4 vCPUs (Intel Xeon).", "Our DFT code, r²SCAN single point (12 atoms, 5×5×5 k-mesh): 14 s on 16 vCPUs (Intel Xeon).", "Our DFT code, r²SCAN single point with band energies (12 atoms, 30 k-points, bands at 85 k-points): 25 s on 16 vCPUs (Intel Xeon).", "Our DFT code, r²SCAN single point with band energies, 3 runs (12 atoms): from 23 s (30 k-points, bands at 10 k-points) to 44 s (48 k-points, bands at 4 k-points) on 4 vCPUs (Intel Xeon), summing to 1.7 min.", "Our DFT code, HSE06 single point with band energies (12 atoms, 30 k-points, bands at 2 k-points): 3.3 min on 16 vCPUs (Intel Xeon).", "Our DFT code, r²SCAN DFPT Γ-point phonons, permittivity and Born charges with their ground state (12 atoms, 36 k-points, 360-point k-mesh for the field's response in a reduced basis): 26 min on 16 vCPUs (Intel Xeon).", "pydefect, finite-size charge corrections, 18 runs: 2 to 4 s each on 4 vCPUs, summing to 42 s.", "Its runs, timed or not, include those on the perfect crystal, and any on an element, but not those behind its hull of competing phases."]}}